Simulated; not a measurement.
{"formula": "AgCuIn2S4", "space_group": "I-42m", "property": "large polarons", "method": {"name": "r²SCAN, by Fröhlich's model and Feynman's solution of it, from the band masses, the Born charges and the vibrations at Γ", "program": "dft", "known_error": "In our tests on six simple semiconductors and halides, the electrons' coupling lay within 20% of the value that follows from measurements in five (listed by Devreese, arXiv:cond-mat/0004497) and was half of it in CuCl (whose measured phonon we took from memory), and holes, edges of d or f bands and compounds of Pb, Bi or Po weren't tested."}, "notes": ["Spin–orbit coupling is left out. Where an edge is made of the levels of In, other than s levels, it can change that carrier's mass severalfold, and the other values change with the mass.", "Masses are in electron masses, at the polar phonons' energy from each band edge, and α is the Fröhlich coupling. The model leaves out short-range forces, which can trap a carrier whatever its α.", "The remaining notes are on the crystal's structure and ground state.", "r²SCAN puts Cu's and Ag's filled d levels too high, so such a compound's gap is typically 0.6 to 1.1 eV too narrow, and can close."], "caution": "Some of these results are doubtful; see the notes after them.", "structure": {"cell": {"a": 5.681, "c": 11.296}, "sites": [["Ag", "2a", 0, 0, 0], ["Cu", "2b", 0, 0, 0.5], ["In", "4d", 0, 0.5, 0.25], ["S", "8i", 0.2316, 0.2316, 0.3803]], "relaxed_in": "r²SCAN", "starting_structure": "a calculated one from the Alexandria database"}, "values": {"electron_frohlich_coupling": 0.196, "electron_polaron_binding_meV": 6.6, "electron_polaron_mass_m_e": 0.097, "hole_frohlich_coupling": 0.541, "hole_polaron_binding_meV": 18, "hole_polaron_mass_m_e": 0.89, "mean_longitudinal_polar_phonon_meV": 33}, "ground_state": {"method": "r²SCAN", "program": "dft", "energy_above_hull_meV_per_atom": 6, "magnetic_order": "none"}, "notes_on_the_results": {"notes": ["ε∞ is 8.42 and ε₀ is 11.6, and 1/ε∞ − 1/ε₀, as a mean over directions, is 0.0325. The longitudinal polar modes that screen most lie between 28 and 40 meV.", "Electrons, at Γ: the conductivity mass is 0.094, and α uses ⟨√m⟩² = 0.088. Summed over the polar modes, α is 0.20, and with a mean phonon of 33 meV the length √(ħ/2mω) is 36.1 Å. The polaron is bound by 6.6 meV, and its mass is 0.097.", "Holes, at Γ: the conductivity mass is 0.80, and α uses ⟨√m⟩² = 0.67, over 2 bands. Summed over the polar modes, α is 0.54, and with a mean phonon of 33 meV the length √(ħ/2mω) is 13.1 Å. The polaron is bound by 18.2 meV, and its mass is 0.89. With the band's anisotropy, the coupling adds to the polaron's mass, to first order, as α = 0.62 would in a round band. By direction and band, the masses run from about 0.089 to 3.9 or more, so one mass stands for them only roughly.", "Each band within 0.12 eV of an edge is calculated out to 0.4 Å⁻¹ from it, and interpolated smoothly between the calculated directions. The conductivity mass is from the carriers' mean squared speed in those bands, by Boltzmann's weights. Their kT is set to two fifths of the phonons' energy, so that a parabolic band's current would be carried at that energy.", "For the coupling and the range of masses, a band is taken as a parabola in each direction, which understates α and the polaron's mass where it flattens further out. Where it doesn't reach the phonons' energy, the parabola is fitted where it comes nearest to that, and is rough. In the coupling, a split-off band counts by its Boltzmann factor at 300 K, or is left out if it's over 0.04 eV away and flat in some direction. A polaron's mass is the conductivity mass times the factor that Feynman's whole solution gives for the ellipsoid that best fits its band.", "With so narrow a calculated gap, ε∞ and a light band's mass can be far off, and the polarons' values with them."]}, "run_times": {"this_property": ["r²SCAN DFPT Γ-point phonons, permittivity and Born charges with their ground state (8 atoms, 200 k-points, 10×10×10 k-mesh for the density and further k-points of its own for the field's response): 81 s on 16 vCPUs (AMD EPYC).", "r²SCAN single point with band energies (8 atoms, 147 k-points, bands at 49 k-points): 20 s on 4 vCPUs (AMD EPYC).", "Together these used 23 vCPU-minutes."]}}